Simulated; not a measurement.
{"material": "amorphous SiO₂/largely crystalline HfO₂ with an oxide layer of 50% Ac and 50% Ge", "family": "dipole layers between amorphous silica and largely crystalline hafnia", "design": {"dopant": "Ge", "codopant": "Ac", "share": 50}, "added_cations_1e14_per_cm2": {"Ac": 3.63, "Ge": 3.63}, "method": "Learned potentials made this structure. NEP89 quenched the two films, and PET-MAD relaxed them, and then, with every mass set to 25 u, melted the middle of the stack at 5000 K, held it at 3200 K for 4.5 ps, cooled it to 1400 K in 9 ps and then to 100 K, and relaxed it. r²SCAN at 500 eV (PAW, Γ point, dipole correction) then relaxed it for up to 12 steps, towards 0.12 eV/Å. Atoms tagged 0 stayed where the potentials put them, and those tagged 2 moved as one body. The undoped stacks' and crystalline oxides' values were calculated beforehand in the DFT code, with the same PAW files. A threshold shift is the vacuum step of a blank, which is the same stack with a layer of HfO₂, less this stack's.", "check_against_measurements": "This method missed its check: for six elements, differences between mean shifts were 0.32 V off, where 0.25 was allowed and predicting no change gives 0.44. That supports a large change's direction, and not its size. The other quantities are unchecked. No measured shift was compared for Ac. No measured shift was compared for Ge.", "limits": "There is no silicon channel, gate metal or fixed charge, and the layer was put at the interface by hand. The potentials have no explicit long-range electrostatics. PET-MAD's energies favour large dipoles more than r²SCAN's do, so it probably exaggerates differences between layers. The slab's free faces can set its gap. The melt's height is fixed by an assumed volume for each oxide, which the added thickness mostly repeats.", "note": "This is one small glass. Its step scatters from glass to glass by 0.6 to 1.2 V, depending on the layer, so only the mean of many is a prediction. A state's shares are as the DFT code divides it among the atoms, and another division would give other shares.", "zero_of_the_shifts": "The blank only adds HfO₂ to HfO₂, which should shift nothing, yet its vacuum step lies 0.26 ± 0.05 V from that of the stack with no layer, for an unknown cause. So the zero of these shifts is unsure by about that much, and those from the blank were mostly more negative than the measured ones.", "threshold_shift_of_all_cells_V": {"mean": -0.442, "standard_error": 0.082, "cells": 124, "mean_from_the_stack_with_no_layer": -0.177}, "r2SCAN": {"vacuum_step_hafnia_less_silica_eV": -1.208, "slab_gap_eV": 3.864, "highest_filled_state_shares": {"O": 0.94, "Si": 0.03, "Hf": 0.01, "Ac": 0.02, "Ge": 0.0}, "lowest_empty_state_shares": {"O": 0.53, "Si": 0.01, "Hf": 0.3, "Ac": 0.01, "Ge": 0.15}, "threshold_shift_V": -0.161, "largest_force_left_eV_per_angstrom": 0.118, "dopants": {"Ac": {"effective_coordination_number": 6.01, "oxygen_bond_angstrom": 2.538, "share_of_its_oxygens_on_Si": 0.35, "share_of_its_oxygens_on_Hf": 0.62}, "Ge": {"effective_coordination_number": 4.16, "oxygen_bond_angstrom": 1.78, "share_of_its_oxygens_on_Si": 0.29, "share_of_its_oxygens_on_Hf": 0.43}}, "Si_O_Si_bridges": 42, "oxygens_on_one_Si": 12, "O_O_bonds": 0}, "structure_from_the_learned_potentials": {"cell_angstrom": [10.5, 10.5, 30.0], "elements": "O O Si O O O O Si Si O O Si O O O Si O O Si Si Si O O Si O O O Si O O Si Si O O O O O Si Si O O O Si Si O O Si O O Si O O O O O O O O O Si O Si Si O O O O Si Si O O Si Hf O O O Hf Hf O O O Hf O Hf O Hf Hf O O Hf Hf O O O O Hf O O O O Hf Hf O Hf Hf O O O O O O O O O Hf Hf Hf Hf O O O O O Hf O O Hf O O O O Hf O O O Hf Hf O O O Hf O O O O Ac O O O O Ge O Ac O O Ac O Ge Ge O O O O Ge Ac O", "tags": "1000101110101100011011011111001100111011010100010001010111100101000010001122121211112122222221222112121221121122111212221221111111121222112212211111111111111111111111", "positions_angstrom": [[10.109, 3.364, 10.032], [0.514, 7.755, 8.274], [7.578, 5.099, 6.313], [5.448, 2.96, 7.667], [9.805, 1.275, 11.501], [6.96, 9.418, 6.096], [0.193, 7.416, 13.958], [3.222, 1.182, 17.386], [2.595, 0.559, 9.669], [1.35, 4.02, 5.728], [2.935, 0.162, 11.212], [0.034, 3.964, 6.713], [1.291, 1.467, 9.705], [4.315, 10.25, 13.458], [3.249, 5.728, 5.959], [6.077, 6.374, 8.566], [7.47, 6.648, 5.739], [9.973, 5.992, 10.103], [10.247, 1.758, 10.023], [3.808, 7.034, 6.723], [5.513, 2.912, 11.121], [9.155, 4.448, 12.203], [5.039, 7.69, 5.894], [9.035, 10.392, 12.006], [1.239, 4.91, 11.689], [7.974, 10.104, 10.778], [6.724, 1.996, 10.526], [5.448, 5.723, 11.62], [6.71, 7.757, 8.0], [0.316, 5.029, 7.904], [6.735, 0.381, 10.081], [4.36, 0.356, 11.939], [4.504, 6.445, 8.097], [2.979, 3.756, 7.8], [1.918, 1.818, 18.162], [5.446, 10.252, 10.892], [4.328, 2.196, 16.914], [4.164, 3.02, 8.624], [10.207, 4.666, 11.06], [10.16, 9.208, 12.071], [4.05, 3.232, 5.476], [2.043, 6.213, 9.631], [5.555, 2.891, 6.061], [0.826, 8.416, 12.89], [9.461, 0.794, 8.907], [3.743, 1.508, 9.032], [9.966, 0.881, 7.377], [4.693, 1.947, 12.133], [0.534, 10.145, 7.065], [2.902, 4.169, 6.208], [2.411, 9.718, 8.804], [6.072, 6.23, 10.199], [6.595, 4.036, 5.548], [6.034, 4.191, 11.952], [0.008, 2.388, 7.101], [9.574, 5.004, 15.025], [6.007, 6.457, 12.954], [3.821, 5.844, 11.62], [1.828, 7.561, 11.929], [0.559, 6.25, 8.915], [9.084, 4.483, 6.147], [6.536, 6.22, 14.475], [1.488, 8.949, 7.718], [4.592, 3.673, 10.022], [8.576, 0.774, 6.567], [6.12, 1.372, 5.886], [6.996, 5.216, 7.848], [7.029, 0.372, 6.822], [2.253, 6.122, 11.247], [2.605, 8.134, 6.832], [6.599, 0.377, 8.446], [6.583, 7.89, 6.375], [4.663, 0.058, 20.358], [5.511, 5.844, 19.964], [6.479, 5.483, 24.516], [1.56, 0.235, 22.71], [2.81, 3.707, 19.985], [2.671, 8.982, 22.992], [9.162, 9.1, 16.046], [9.337, 3.733, 22.512], [6.364, 4.644, 17.726], [0.641, 5.51, 18.242], [8.296, 2.486, 16.033], [9.433, 3.47, 20.398], [4.037, 1.985, 24.48], [2.243, 8.328, 17.453], [0.084, 0.231, 24.097], [4.09, 0.236, 22.516], [9.285, 1.984, 24.471], [2.674, 1.984, 23.001], [7.921, 5.482, 22.988], [9.284, 5.487, 24.467], [6.48, 8.978, 24.516], [1.096, 9.8, 18.009], [1.228, 1.983, 24.524], [5.336, 0.229, 24.101], [4.087, 3.732, 22.517], [1.984, 7.244, 19.171], [3.54, 8.638, 15.77], [6.806, 3.73, 22.709], [4.004, 7.101, 20.134], [5.334, 7.23, 24.094], [6.866, 7.925, 17.519], [5.335, 3.731, 24.102], [7.923, 1.982, 22.994], [4.696, 3.091, 19.686], [0.154, 2.469, 14.62], [1.557, 3.733, 22.711], [2.66, 4.767, 18.254], [10.388, 9.477, 20.313], [9.334, 7.231, 22.505], [6.807, 0.231, 22.707], [7.955, 2.142, 20.927], [6.791, 4.681, 14.98], [6.408, 4.018, 19.621], [0.082, 3.732, 24.1], [9.614, 7.091, 15.536], [2.671, 5.484, 22.994], [1.227, 5.485, 24.518], [9.339, 0.236, 22.509], [9.148, 6.082, 17.396], [4.085, 7.23, 22.51], [6.48, 1.979, 24.52], [8.385, 0.286, 20.142], [7.948, 5.006, 20.796], [10.171, 1.497, 19.758], [1.362, 0.379, 19.764], [4.19, 7.606, 17.939], [1.021, 6.99, 16.716], [2.477, 9.073, 20.846], [2.569, 0.526, 15.954], [0.082, 7.232, 24.092], [7.918, 9.033, 20.921], [1.554, 7.233, 22.7], [4.037, 8.98, 24.467], [7.921, 8.981, 22.986], [8.18, 4.306, 16.756], [0.105, 3.864, 17.06], [6.805, 7.232, 22.699], [1.229, 8.979, 24.516], [0.699, 7.788, 20.74], [9.286, 8.983, 24.462], [4.035, 5.485, 24.472], [6.368, 0.583, 19.804], [8.363, 0.375, 13.365], [7.703, 7.134, 19.619], [2.838, 5.526, 20.922], [5.306, 6.728, 15.487], [0.73, 4.089, 19.816], [7.789, 7.143, 14.787], [3.083, 9.932, 14.64], [8.334, 10.43, 18.111], [8.304, 2.803, 13.544], [3.629, 0.026, 18.542], [6.045, 9.71, 16.09], [10.235, 1.165, 16.651], [8.355, 3.553, 18.715], [0.561, 4.033, 15.276], [5.261, 8.14, 16.569], [5.157, 8.682, 20.376], [10.121, 6.495, 19.757], [2.591, 1.738, 20.793], [2.177, 4.547, 15.155], [7.642, 9.407, 16.85], [4.18, 4.456, 16.411], [1.625, 9.557, 13.796]]}, "structure_after_r2SCAN": {"cell_angstrom": [10.5, 10.5, 30.0], "elements": "O O Si O O O O Si Si O O Si O O O Si O O Si Si Si O O Si O O O Si O O Si Si O O O O O Si Si O O O Si Si O O Si O O Si O O O O O O O O O Si O Si Si O O O O Si Si O O Si Hf O O O Hf Hf O O O Hf O Hf O Hf Hf O O Hf Hf O O O O Hf O O O O Hf Hf O Hf Hf O O O O O O O O O Hf Hf Hf Hf O O O O O Hf O O Hf O O O O Hf O O O Hf Hf O O O Hf O O O O Ac O O O O Ge O Ac O O Ac O Ge Ge O O O O Ge Ac O", "tags": "1000101110101100011011011111001100111011010100010001010111100101000010001122121211112122222221222112121221121122111212221221111111121222112212211111111111111111111111", "positions_angstrom": [[10.093, 3.353, 10.003], [0.514, 7.755, 8.274], [7.578, 5.099, 6.313], [5.448, 2.96, 7.667], [9.769, 1.24, 11.473], [6.96, 9.418, 6.096], [0.093, 7.36, 13.806], [3.114, 1.051, 17.252], [2.586, 0.564, 9.662], [1.35, 4.02, 5.728], [2.914, 0.146, 11.194], [0.034, 3.964, 6.713], [1.286, 1.474, 9.698], [4.272, 10.216, 13.422], [3.249, 5.728, 5.959], [6.077, 6.374, 8.566], [7.47, 6.648, 5.739], [9.973, 5.998, 10.092], [10.24, 1.753, 10.021], [3.808, 7.034, 6.723], [5.493, 2.891, 11.117], [9.105, 4.456, 12.148], [5.039, 7.69, 5.894], [9.027, 10.319, 11.938], [1.225, 4.867, 11.639], [7.964, 10.053, 10.704], [6.72, 1.973, 10.551], [5.426, 5.698, 11.58], [6.71, 7.757, 8.0], [0.316, 5.029, 7.904], [6.724, 0.361, 10.075], [4.336, 0.336, 11.92], [4.504, 6.445, 8.097], [2.979, 3.756, 7.8], [1.845, 1.697, 18.08], [5.43, 10.242, 10.877], [4.231, 2.035, 16.751], [4.164, 3.02, 8.624], [10.179, 4.656, 11.034], [10.166, 9.154, 11.897], [4.05, 3.232, 5.476], [2.05, 6.181, 9.592], [5.555, 2.891, 6.061], [0.777, 8.357, 12.774], [9.461, 0.794, 8.907], [3.743, 1.508, 9.032], [9.966, 0.881, 7.377], [4.655, 1.931, 12.115], [0.534, 10.145, 7.065], [2.902, 4.169, 6.208], [2.411, 9.718, 8.804], [6.069, 6.21, 10.18], [6.595, 4.036, 5.548], [6.002, 4.172, 11.945], [0.008, 2.388, 7.101], [9.476, 4.926, 14.883], [5.981, 6.487, 12.864], [3.802, 5.785, 11.583], [1.83, 7.516, 11.864], [0.559, 6.25, 8.915], [9.084, 4.483, 6.147], [6.46, 6.168, 14.384], [1.488, 8.949, 7.718], [4.595, 3.669, 10.015], [8.576, 0.774, 6.567], [6.12, 1.372, 5.886], [6.996, 5.216, 7.848], [7.029, 0.372, 6.822], [2.243, 6.073, 11.208], [2.605, 8.134, 6.832], [6.599, 0.377, 8.446], [6.583, 7.89, 6.375], [4.492, -0.146, 20.173], [5.393, 5.634, 19.812], [6.321, 5.267, 24.324], [1.402, 0.019, 22.518], [2.658, 3.47, 19.722], [2.513, 8.766, 22.799], [9.085, 8.985, 15.934], [9.179, 3.517, 22.319], [6.274, 4.521, 17.574], [0.552, 5.347, 18.065], [8.19, 2.389, 15.856], [9.302, 3.278, 20.205], [3.878, 1.769, 24.288], [2.123, 8.194, 17.309], [-0.074, 0.016, 23.905], [3.932, 0.02, 22.324], [9.127, 1.768, 24.279], [2.516, 1.769, 22.808], [7.763, 5.266, 22.796], [9.126, 5.272, 24.275], [6.322, 8.762, 24.324], [0.972, 9.666, 17.849], [1.07, 1.767, 24.332], [5.177, 0.013, 23.908], [3.929, 3.516, 22.324], [1.835, 7.074, 18.998], [3.432, 8.564, 15.655], [6.648, 3.514, 22.517], [3.872, 6.854, 19.933], [5.176, 7.014, 23.902], [6.735, 7.836, 17.369], [5.177, 3.515, 23.909], [7.764, 1.766, 22.801], [4.558, 2.914, 19.47], [0.069, 2.381, 14.416], [1.399, 3.517, 22.518], [2.565, 4.623, 18.059], [10.204, 9.24, 20.097], [9.176, 7.016, 22.312], [6.649, 0.015, 22.514], [7.803, 1.953, 20.735], [6.701, 4.618, 14.839], [6.283, 3.806, 19.428], [-0.076, 3.517, 23.907], [9.549, 6.991, 15.403], [2.513, 5.268, 22.802], [1.068, 5.269, 24.326], [9.18, 0.02, 22.317], [9.046, 5.966, 17.26], [3.927, 7.014, 22.318], [6.321, 1.763, 24.328], [8.215, 0.096, 19.94], [7.802, 4.791, 20.626], [10.028, 1.295, 19.61], [1.198, 0.173, 19.625], [4.054, 7.422, 17.773], [0.918, 6.859, 16.547], [2.287, 8.895, 20.673], [2.41, 0.453, 15.824], [-0.076, 7.016, 23.899], [7.736, 8.855, 20.731], [1.396, 7.017, 22.507], [3.879, 8.764, 24.274], [7.763, 8.765, 22.794], [8.09, 4.188, 16.602], [0.015, 3.737, 16.864], [6.647, 7.016, 22.506], [1.07, 8.763, 24.324], [0.543, 7.581, 20.562], [9.128, 8.767, 24.269], [3.877, 5.269, 24.279], [6.192, 0.398, 19.645], [8.347, 0.233, 13.304], [7.58, 6.926, 19.428], [2.682, 5.293, 20.727], [5.188, 6.636, 15.349], [0.597, 3.856, 19.586], [7.696, 7.09, 14.736], [2.99, 9.875, 14.543], [8.179, 10.346, 17.918], [8.217, 2.713, 13.408], [3.51, -0.176, 18.327], [5.929, 9.586, 15.903], [10.136, 1.048, 16.481], [8.254, 3.367, 18.527], [0.466, 3.937, 15.079], [5.132, 8.036, 16.438], [4.959, 8.477, 20.2], [10.016, 6.221, 19.64], [2.484, 1.501, 20.625], [2.07, 4.48, 14.956], [7.525, 9.295, 16.659], [4.124, 4.311, 16.166], [1.552, 9.502, 13.677]]}, "run_times": ["melt and quench of 2 cells with the learned potential PET-MAD, 64 runs (166 atoms): 2,563 to 6,130 s each on 4 vCPUs (AMD EPYC, Intel Xeon).", "r²SCAN relaxation, 128 runs (166 atoms): 280 to 3,673 s each on 16 vCPUs (AMD EPYC, Intel Xeon).", "HSE06 single point, 4 runs (166 atoms): 729 to 1,142 s each on 16 vCPUs (AMD EPYC)."]}